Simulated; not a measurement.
{"material": "amorphous Ge₃₀Sb₈Se₃₅Te₂₇", "family": "selector and phase-change alloys", "design": {"base": "Se", "second": "Ge", "second_percent": 30, "third": "Te", "third_percent": 27, "fourth": "Sb", "fourth_percent": 8}, "nominal_atomic_percent": {"Ge": 30.0, "Sb": 8.0, "Se": 35.0, "Te": 27.0}, "method": "A learned potential (a NEP) cooled 6 melts of about 100 atoms (starting temperature 1200 K) at 0.7 K/ps, under 0.3 GPa, and another, PET-MAD, annealed them. r²SCAN+rVV10 then relaxed each glass's atoms and volume at 0 K. The melts were cooled under a load, which was chosen to bring six trial glasses near their measured densities. So fast a quench leaves more disorder than a real glass has, and the composition may really crystallise or unmix. VASP then calculated the cells in r²SCAN+rVV10 at one k-point, without spin. A cell counts as relaxed if no force is over 0.15 eV/Å. A learned potential proposes how the ions follow a strain or a field, and directions in which it slides are pinned. That can leave one cell's modulus a fifth too high. The moduli are Voigt's averages, an upper bound. Neighbours are counted within 0.4 Å of the sum of their covalent radii but not across four-membered rings, and their means are over the atoms. The mean bond length averages each kind of bond's median. The formation energy is from the elements' crystals and molecules, whose runs had their own cutoff and k-meshes, with no correction. The electrons' responses are plain r²SCAN's. The spectrum is of independent electrons on a finer mesh, with the empty bands raised by HSE06's shift. Tauc's line is fitted where α is 100,000 to 400,000 per cm. The index is at 1550 nm, from that spectrum alone. The index leaves out the defects' absorption, below the Tauc gap or under 0.25 eV in r²SCAN. A nearly gapless cell's index can be a fifth from the others'.", "check_against_measurements": {"summary": "Against measurements on chalcogenide films and glasses, this method's mean error, and its root-mean-square error in a change, were: density 3% low and 4% (32 cases, and 1 with no value); Young's modulus 14% low and 20% (32 cases); index 7% high and 11% (18 cases); dielectric constant κ 4% high and 24% (8 cases, and 2 with no value); Tauc gap 22% low and 29% (27 cases). Over amorphous materials of all sorts, they were 1% high and 2% for 50 bond lengths, and 1% high and 13% for 53 coordination numbers. Between like materials the Tauc gap did no better than predicting no change. There were too few cases to judge dielectric constant κ. No formation energy or thermal conductivity was compared.", "properties": {"density": {"bar": "met", "least_change_taken_as_resolved": "10%"}, "Young's modulus": {"bar": "missed, with an error in a change of 20%, against a bar of 13% and 44% for predicting no change", "least_change_taken_as_resolved": "22%"}, "refractive index": {"bar": "missed, with an error in a change of 11%, against a bar of 3.5% and 22% for predicting no change", "least_change_taken_as_resolved": "13%"}, "mean bond length": {"bar": "missed, with an error in a change of 2.7% among films, against a bar of 2% and 22% for predicting no change", "least_change_taken_as_resolved": "4%"}, "mean coordination number": {"bar": "missed, with an error in a change of 13% (15% among films), against a bar of 10% and 69% for predicting no change", "least_change_taken_as_resolved": "17%"}}, "failed": {"Tauc gap, between like materials": "an error in a change of 29%, against a bar of 9% and 24% for predicting no change"}}, "remarks": ["Tauc's line is fitted to the cells' mean r²SCAN spectrum of independent electrons, raised by that much, where α is 100,000 to 400,000 cm⁻¹."], "density_g_per_cm3": {"mean": 4.947, "standard_error": 0.036, "cells": 6}, "youngs_modulus_gpa": {"mean": 19.977, "standard_error": 0.971, "cells": 6}, "refractive_index": {"mean": 3.419, "standard_error": 0.047, "cells": 4}, "static_dielectric_constant": {"mean": 17.642, "standard_error": 1.435, "cells": 4}, "tauc_gap_ev": {"mean": 0.886, "standard_error": 0.054, "cells": 4}, "mean_coordination": {"mean": 2.697, "standard_error": 0.006, "cells": 6}, "mean_bond_length_angstrom": {"mean": 2.555, "standard_error": 0.009, "cells": 6}, "formation_energy_ev_per_atom": {"mean": -0.083, "standard_error": 0.004, "cells": 6}, "reuss_lower_bound_on_youngs_modulus_gpa": 17.816, "neighbours": {"Ge": {"Ge": {"number": 0.233, "median_distance_angstrom": 2.511}, "Sb": {"number": 0.022, "median_distance_angstrom": 2.752}, "Se": {"number": 2.1, "median_distance_angstrom": 2.401}, "Te": {"number": 1.333, "median_distance_angstrom": 2.646}}, "Sb": {"Ge": {"number": 0.083, "median_distance_angstrom": 2.752}, "Sb": {"number": 0.042, "median_distance_angstrom": 2.905}, "Se": {"number": 1.25, "median_distance_angstrom": 2.632}, "Te": {"number": 1.688, "median_distance_angstrom": 2.882}}, "Se": {"Ge": {"number": 1.8, "median_distance_angstrom": 2.401}, "Sb": {"number": 0.286, "median_distance_angstrom": 2.632}}, "Te": {"Ge": {"number": 1.481, "median_distance_angstrom": 2.646}, "Sb": {"number": 0.5, "median_distance_angstrom": 2.882}, "Te": {"number": 0.259, "median_distance_angstrom": 2.786}}}, "spectrum": {"note": "Near and below the gap it includes the defect states that so fast a quench leaves.", "photon_energy_ev": [0.4, 0.9, 1.4, 1.9, 2.4, 2.9, 3.4, 3.9], "epsilon_2": [0.0, 0.475, 3.45, 6.3, 8.837, 10.006, 10.593, 10.653]}, "notes_on_the_results": {"remarks": ["HSE06's highest filled and lowest empty levels at Γ, which may be a defect's, lie 0.73, 0.88, 1.10, 0.91 eV apart in the cells. It puts the six levels on each side of the gap 0.38 eV further apart, on average, than r²SCAN does.", "The cells' own indices are 3.387, 3.556, 3.374, 3.357, and those cells' mean density is 4.920 g/cm³."]}, "run_times": ["melt and quench on a learned NEP in LAMMPS, and an anneal on PET-MAD-S 1.6, 6 runs (100 atoms): 1,046 to 1,083 s each on 4 vCPUs (AMD EPYC).", "r²SCAN+rVV10 relaxation in VASP, 6 runs (100 atoms): 507 to 1,237 s each on 16 vCPUs (AMD EPYC, Intel Xeon).", "r²SCAN response to a field in VASP, 4 runs (100 atoms): 1,063 to 3,052 s each on 16 vCPUs (AMD EPYC, Intel Xeon).", "r²SCAN+rVV10 force constants in VASP, 4 runs (100 atoms): 434 to 677 s each on 16 vCPUs (AMD EPYC, Intel Xeon).", "r²SCAN+rVV10 elastic constants in VASP, 6 runs (100 atoms): 702 to 1,998 s each on 16 vCPUs (AMD EPYC, Intel Xeon).", "HSE06 levels in VASP, 4 runs (100 atoms): 162 to 275 s each on 16 vCPUs (AMD EPYC, Intel Xeon).", "r²SCAN optical spectrum in VASP, 4 runs (100 atoms): 510 to 603 s each on 16 vCPUs (AMD EPYC, Intel Xeon)."]}